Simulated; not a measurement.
{"formula": "BaCr2As2", "space_group": "I4/mmm", "property": "vacancy", "of": {"defect": "Ba vacancy", "charge": 0}, "method": {"name": "r²SCAN supercell, relaxed in a fixed cell", "program": "dft", "known_error": "In 25 pure metals the vacancy's energy was 0.3 eV from the measured one on average and up to 1.1 eV off; no alloy or metallic compound was checked, and of magnetic compounds only two oxides, whose O vacancies were 0.3 and 0.9 eV too high."}, "notes": ["It is in an antiferromagnetic supercell of 50 atoms that repeats every 9.3 Å.", "In the compound the chemical potential of Ba is at most its element's, and wherever it is lower, the vacancy costs less by as much.", "The remaining notes are on the crystal's structure and ground state.", "r²SCAN can give a metal moments that are too large, or that the real one lacks, and can choose the wrong order.", "r²SCAN's large moments on Cr made several metals' volumes over 5% too large in our tests."], "structure": {"cell": {"a": 4.177, "c": 12.958}, "sites": [["Ba", "2a", 0, 0, 0], ["Cr", "4d", 0, 0.5, 0.25], ["As", "4e", 0, 0, 0.3595]], "relaxed_in": "r²SCAN", "starting_structure": "a calculated one from the Materials Project"}, "values": {"formation_energy_with_its_atom_put_in_its_element_eV": 3.83, "the_same_with_no_atom_moved_eV": 3.99, "element_as": "bcc Ba (space group Im-3m)", "change_of_net_moment_muB": 0.0}, "ground_state": {"method": "r²SCAN", "program": "dft", "energy_above_hull_meV_per_atom": 0, "magnetic_order": "antiferromagnetic"}, "notes_on_the_results": {"notes": ["Relaxing moves the nearest atoms: 8 As by 0.04 Å outwards; 8 Cr by 0.01 Å inwards.", "A learned potential (PET-OMat) gave DFT its first guess, and found no other low minimum by pushing the atoms around this vacancy."]}, "run_times": {"this_property": ["The learned potential PET-OMat, relaxations of a supercell with a vacancy (49 atoms, 1 defect position): 32 s on 16 vCPUs (AMD EPYC).", "r²SCAN relaxation in a fixed cell, 2 runs (18 k-points, spin-polarised, 4 steps): 58 s (49 atoms) and 66 s (50 atoms) on 16 vCPUs (AMD EPYC).", "r²SCAN single point, 3 runs (spin-polarised): from 42 s (49 atoms, 18 k-points) to 5.0 min (49 atoms, 144 k-points) on 16 vCPUs (AMD EPYC), summing to 7.3 min.", "r²SCAN single point (10 atoms, 90 k-points, spin-polarised): 22 s on 4 vCPUs (AMD EPYC).", "Together these used 2.7 vCPU-hours.", "Its runs, timed or not, include those on the perfect crystal, but not any shared ones behind its element's energy."]}}